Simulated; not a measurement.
{"formula": "Hg(OH)F", "space_group": "P2_12_12_1", "property": "Raman spectrum", "method": {"name": "harmonic modes at Γ, from force constants, Born charges and Raman tensors by perturbation theory in r²SCAN, with Placzek's formula for a powder's areas at 532 nm and 300 K, off resonance", "program": "The DFT code, with our own scripts for the modes, their symmetries and their areas", "known_error": "In our tests on 40 insulators, half of 110 measured Raman lines were met within 1.4%, and nine in ten within 7%; the line of largest area was the one that is measured strongest in 8 of 10 crystals (whose spectra we took from memory), and no efficiency was set against a measured one."}, "notes": ["Strongest means of largest area. Widths aren't calculated, and a narrow line may stand taller.", "Only a few kinds of bond are examined in naming a mode's motion, so it may also stretch others.", "Stability away from Γ wasn't calculated.", "The values leave out spin–orbit coupling.", "The remaining notes are on the crystal's structure and ground state.", "The gap in r²SCAN is typically 20 to 30% too narrow, by our tests."], "caution": "Some of these results are doubtful; see the notes after them.", "values": {"lines_allowed_by_symmetry": 45, "strongest_line_cm-1": 203, "strongest_line_percent_of_area": 23, "strongest_line_efficiency_1e-9_per_cm_per_sr": 360, "total_efficiency_1e-9_per_cm_per_sr": 1500, "lines": [{"frequency_cm-1": 28, "symmetry": "A", "area_percent_of_strongest": null, "kinetic_energy_and_motion": "Hg 87%"}, {"frequency_cm-1": 45, "symmetry": "B2", "area_percent_of_strongest": null, "kinetic_energy_and_motion": "Hg 86%"}, {"frequency_cm-1": 55, "symmetry": "A", "area_percent_of_strongest": 28, "kinetic_energy_and_motion": "Hg 94%"}, {"frequency_cm-1": 56, "symmetry": "B1", "area_percent_of_strongest": 2, "kinetic_energy_and_motion": "Hg 96%"}, {"frequency_cm-1": 58, "symmetry": "A", "area_percent_of_strongest": 9, "kinetic_energy_and_motion": "Hg 97%"}, {"frequency_cm-1": 59, "symmetry": "B1", "area_percent_of_strongest": "<1", "kinetic_energy_and_motion": "Hg 95%"}, {"frequency_cm-1": 70, "symmetry": "B3", "area_percent_of_strongest": "<1", "kinetic_energy_and_motion": "Hg 96%"}, {"frequency_cm-1": 128, "symmetry": "B3", "area_percent_of_strongest": 4, "kinetic_energy_and_motion": "F 54%, Hg 39%"}, {"frequency_cm-1": 129, "symmetry": "B2", "area_percent_of_strongest": 13, "kinetic_energy_and_motion": "Hg 69%, F 23%"}, {"frequency_cm-1": 133, "symmetry": "A", "area_percent_of_strongest": 13, "kinetic_energy_and_motion": "F 78%, O 17%"}, {"frequency_cm-1": 136, "symmetry": "B1", "area_percent_of_strongest": 1, "kinetic_energy_and_motion": "F 67%, O 25%"}, {"frequency_cm-1": 143, "symmetry": "B2", "area_percent_of_strongest": 20, "kinetic_energy_and_motion": "F 70%, Hg 22%"}, {"frequency_cm-1": 147, "symmetry": "B3", "area_percent_of_strongest": 5, "kinetic_energy_and_motion": "Hg 55%, F 38%"}, {"frequency_cm-1": 157, "symmetry": "B1", "area_percent_of_strongest": "<1", "kinetic_energy_and_motion": "F 84%"}, {"frequency_cm-1": 159, "symmetry": "B2", "area_percent_of_strongest": 1, "kinetic_energy_and_motion": "F 71%, Hg 18%"}, {"frequency_cm-1": 161, "symmetry": "A", "area_percent_of_strongest": 3, "kinetic_energy_and_motion": "F 92%"}, {"frequency_cm-1": 175, "symmetry": "B3", "area_percent_of_strongest": "<1", "kinetic_energy_and_motion": "F 73%, O 16%"}, {"frequency_cm-1": 199, "symmetry": "B1", "area_percent_of_strongest": 9, "kinetic_energy_and_motion": "F 75%, O 22%"}, {"frequency_cm-1": 203, "symmetry": "A", "area_percent_of_strongest": 100, "kinetic_energy_and_motion": "O 75%, F 21%; shifts OH groups"}, {"frequency_cm-1": 204, "symmetry": "B3", "area_percent_of_strongest": 3, "kinetic_energy_and_motion": "F 96%"}, {"frequency_cm-1": 214, "symmetry": "A", "area_percent_of_strongest": 44, "kinetic_energy_and_motion": "F 78%, O 21%"}, {"frequency_cm-1": 215, "symmetry": "B2", "area_percent_of_strongest": 1, "kinetic_energy_and_motion": "F 89%"}, {"frequency_cm-1": 293, "symmetry": "B2", "area_percent_of_strongest": "<1", "kinetic_energy_and_motion": "O 74%, F 15%; shifts OH groups"}, {"frequency_cm-1": 295, "symmetry": "B1", "area_percent_of_strongest": 20, "kinetic_energy_and_motion": "O 54%, F 44%; shifts OH groups"}, {"frequency_cm-1": 301, "symmetry": "B3", "area_percent_of_strongest": "<1", "kinetic_energy_and_motion": "O 80%; shifts OH groups"}, {"frequency_cm-1": 417, "symmetry": "A", "area_percent_of_strongest": 77, "kinetic_energy_and_motion": "O 76%, F 20%; shifts OH groups"}, {"frequency_cm-1": 425, "symmetry": "B3", "area_percent_of_strongest": 1, "kinetic_energy_and_motion": "O 87%; shifts OH groups"}, {"frequency_cm-1": 435, "symmetry": "B1", "area_percent_of_strongest": 1, "kinetic_energy_and_motion": "O 79%, F 17%; shifts OH groups"}, {"frequency_cm-1": 440, "symmetry": "B2", "area_percent_of_strongest": 1, "kinetic_energy_and_motion": "O 87%; shifts OH groups"}, {"frequency_cm-1": 480, "symmetry": "B3", "area_percent_of_strongest": "<1", "kinetic_energy_and_motion": "O 80%; shifts OH groups"}, {"frequency_cm-1": 487, "symmetry": "B2", "area_percent_of_strongest": "<1", "kinetic_energy_and_motion": "O 80%; shifts OH groups"}, {"frequency_cm-1": 507, "symmetry": "B1", "area_percent_of_strongest": "<1", "kinetic_energy_and_motion": "O 86%; shifts OH groups"}, {"frequency_cm-1": 513, "symmetry": "A", "area_percent_of_strongest": "<1", "kinetic_energy_and_motion": "O 86%; shifts OH groups"}, {"frequency_cm-1": 1066, "symmetry": "A", "area_percent_of_strongest": 2, "kinetic_energy_and_motion": "H 97%; turns OH groups"}, {"frequency_cm-1": 1067, "symmetry": "B3", "area_percent_of_strongest": "<1", "kinetic_energy_and_motion": "H 96%; turns OH groups"}, {"frequency_cm-1": 1073, "symmetry": "B1", "area_percent_of_strongest": "<1", "kinetic_energy_and_motion": "H 97%; turns OH groups"}, {"frequency_cm-1": 1086, "symmetry": "B2", "area_percent_of_strongest": "<1", "kinetic_energy_and_motion": "H 97%; turns OH groups"}, {"frequency_cm-1": 1208, "symmetry": "A", "area_percent_of_strongest": "<1", "kinetic_energy_and_motion": "H 95%; turns OH groups"}, {"frequency_cm-1": 1215, "symmetry": "B1", "area_percent_of_strongest": "<1", "kinetic_energy_and_motion": "H 95%; turns OH groups"}, {"frequency_cm-1": 1223, "symmetry": "B2", "area_percent_of_strongest": 5, "kinetic_energy_and_motion": "H 96%; turns OH groups"}, {"frequency_cm-1": 1223, "symmetry": "B3", "area_percent_of_strongest": "<1", "kinetic_energy_and_motion": "H 96%; turns OH groups"}, {"frequency_cm-1": 2803, "symmetry": "A", "area_percent_of_strongest": 57, "kinetic_energy_and_motion": "H 93%; stretches O–H"}, {"frequency_cm-1": 2810, "symmetry": "B2", "area_percent_of_strongest": "<1", "kinetic_energy_and_motion": "H 93%; stretches O–H"}, {"frequency_cm-1": 2811, "symmetry": "B1", "area_percent_of_strongest": 5, "kinetic_energy_and_motion": "H 93%; stretches O–H"}, {"frequency_cm-1": 2815, "symmetry": "B3", "area_percent_of_strongest": "<1", "kinetic_energy_and_motion": "H 93%; stretches O–H"}], "optical_modes_by_where_symmetry_allows_them": {"Raman": "12A", "Raman and infrared": "11B1 + 11B2 + 11B3"}, "mean_electronic_permittivity": 3.43}, "structure": {"cell": {"a": 4.945, "b": 5.969, "c": 6.921}, "sites": [["Hg", "4a", 0.2463, 0.0039, 0.1386], ["O", "4a", 0.0361, 0.9023, 0.3891], ["H", "4a", 0.1397, 0.4893, 0.1081], ["F", "4a", 0.0957, 0.392, 0.6109]], "relaxed_in": "r²SCAN", "starting_structure": "a measured one from the Crystallography Open Database"}, "ground_state": {"method": "r²SCAN", "program": "dft", "energy_above_hull_meV_per_atom": 0, "magnetic_order": "none"}, "notes_on_the_results": {"notes": ["Its lines under 50 cm⁻¹ aren't counted among the strongest, in the shares or in the efficiencies. They lie close to the laser's own line, and their areas go nearly as the inverse square of an unsure frequency. As calculated, and in percent of the strongest line above 50 cm⁻¹, those areas are 6 at 28 and 2 at 45 cm⁻¹.", "The line at 417 cm⁻¹ is 77% as strong as the strongest, so the calculation's error could make them change places.", "In the vibration at 203 cm⁻¹, with the largest move of an atom taken as 0.1 Å, the first-order changes of length include +0.03 to +0.04 Å for Hg–O (2.11 Å long).", "With a least direct gap of only 1.97 eV in r²SCAN, the Raman strengths are rough, and in our test a gap of 1.2 eV gave ZnO the wrong strongest line. They grow fast as a gap narrows, so any error in the gap shows in them, and a laser of 2.33 eV that is near the real gap, or above it, gives other strengths, by resonance.", "Polar modes are given at their transverse frequencies, with only the Raman area that is scattered within about 15 cm⁻¹ of those. Their longitudinal and oblique waves scatter at other frequencies, up to 2970 cm⁻¹, and are left out of the lines, the total and the shares."]}, "run_times": {"this_property": ["r²SCAN DFPT Γ-point phonons, permittivity and Born charges with their ground state (16 atoms, 72 k-points, further k-points of its own for the field's response): 1.9 min on 16 vCPUs (Intel Xeon).", "r²SCAN DFPT Raman tensors and χ⁽²⁾ with their ground state (16 atoms, 80 k-points, 150-point k-mesh for the density and further k-points of its own for the field's response): 98 s on 16 vCPUs (AMD EPYC).", "Together these used 57 vCPU-minutes."]}}